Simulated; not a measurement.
{"material": "amorphous Ti₈₈Zr₁₂ oxide", "nominal_atomic_percent": {"O": 66.67, "Ti": 29.33, "Zr": 4.0}, "how_its_cells_were_made": "The learned potential PET-MAD-S 1.6 cooled 6 melts of about 99 atoms (starting temperature 2800 to 3000 K) at 62 to 67 K/ps, with its pressure corrected to DFT's, to 45% of their starting temperature, and then to 300 K in a few ps. VASP, in r²SCAN+rVV10 without spin, then relaxed each glass's atoms and volume at 0 K. Springs kept the hot anions from pairing. So fast a quench leaves more disorder than a real glass has, and the composition may really crystallise or unmix.", "cell": "Number 2 of 6. One cell's values scatter about the glass's.", "atoms_in_the_cell": {"O": 66, "Ti": 29, "Zr": 4}, "structure": {"method": "A learned potential's quench, last relaxed in r²SCAN+rVV10 by our DFT code.", "cubic_cell_side_angstrom": 10.363, "positions_angstrom": {"O": [[8.24, 3.01, 6.79], [7.68, 7.34, 4.99], [8.42, 7.89, 2.07], [2.24, 9.34, 5.3], [3.94, 3.22, 10.05], [5.68, 4.17, 1.32], [1.68, 5.08, 0.86], [9.66, 5.79, 4.07], [2.27, 1.62, 7.14], [3.76, 6.32, 1.1], [6.48, 6.73, 0.55], [0.36, 3.53, 6.71], [10.36, 7.08, 0.4], [7.19, 4.94, 9.13], [4.03, 0.67, 8.57], [1.93, 5.73, 3.25], [1.67, 8.93, 0.3], [9.91, 9.52, 9.42], [3.01, 3.13, 2.42], [4.68, 9.14, 0.72], [0.17, 0.98, 5.4], [9.5, 0.39, 1.25], [2.23, 3.96, 8.54], [3.07, 3.76, 5.69], [10.12, 6.82, 7.95], [8.08, 7.54, 9.1], [2.86, 1.37, 4.69], [1.54, 8.82, 7.75], [5.98, 4.44, 5.77], [3.86, 6.8, 5.41], [1.27, 0.35, 2.36], [3.99, 0.55, 2.59], [4.42, 4.91, 3.88], [1.96, 6.39, 9.0], [0.24, 2.95, 1.46], [6.61, 6.48, 7.11], [4.61, 5.76, 9.0], [8.97, 0.77, 7.53], [8.92, 9.65, 3.83], [6.08, 3.01, 7.98], [0.84, 3.57, 4.22], [5.75, 2.51, 3.53], [7.36, 9.67, 0.21], [8.76, 5.14, 1.16], [4.87, 9.79, 4.7], [9.91, 8.24, 5.67], [8.01, 9.0, 7.02], [6.8, 5.41, 3.23], [5.44, 7.45, 3.11], [1.61, 6.05, 6.25], [6.7, 0.52, 8.49], [3.05, 8.56, 2.77], [0.73, 1.63, 9.24], [6.54, 10.21, 2.72], [7.5, 0.68, 5.39], [0.56, 7.95, 3.0], [7.77, 2.81, 1.28], [8.72, 5.31, 6.47], [8.4, 3.34, 4.02], [8.41, 2.46, 9.41], [5.28, 1.67, 5.97], [5.51, 1.38, 0.46], [3.98, 8.75, 7.06], [2.57, 1.21, 0.33], [10.04, 4.24, 9.06], [5.71, 8.54, 8.8]], "Ti": [[0.8, 0.23, 0.49], [2.63, 2.1, 8.94], [3.9, 1.94, 1.33], [0.75, 8.04, 9.11], [9.4, 7.66, 3.86], [6.03, 0.72, 4.29], [8.18, 9.75, 1.91], [2.73, 5.44, 4.86], [1.45, 2.28, 5.51], [8.57, 7.25, 6.81], [9.21, 10.05, 5.62], [2.54, 7.95, 6.42], [5.42, 5.97, 1.81], [4.82, 9.1, 2.48], [9.55, 4.3, 5.02], [3.14, 5.11, 9.83], [5.31, 10.11, 9.66], [9.33, 3.59, 0.38], [2.42, 10.19, 3.52], [1.47, 4.0, 2.36], [8.56, 6.83, 0.52], [8.16, 9.58, 8.85], [7.04, 1.61, 7.05], [9.74, 2.4, 8.1], [7.15, 4.54, 7.35], [4.7, 3.42, 4.92], [0.82, 5.21, 7.88], [7.1, 3.66, 2.78], [6.12, 6.81, 8.99]], "Zr": [[5.92, 6.41, 4.89], [3.71, 0.26, 6.43], [6.33, 3.08, 10.03], [1.79, 7.16, 1.64]]}}, "density": {"method": "The volume that VASP's r²SCAN+rVV10 gave after the learned potential's quench.", "known_error": "It was 4% from the measured density (root mean square) in 45 oxide glasses and dense films.", "g_per_cm3": 4.19}, "thermal_conductivity": {"method": "Calculated by the harmonic theory of Allen and Feldman, in r²SCAN+rVV10 without spin, by our plane-wave PAW DFT code. That relaxed the cell's atoms again at its volume, to 0.003 eV/Å, and found its force constants by perturbation theory, at 500 eV and Γ. They were interpolated to 4×4×4 wavevectors, with the long-ranged forces of the Born charges. A mode's diffusivity sums its couplings to the others by the heat flux, and we gave that sum's delta function a Gaussian's standard deviation of 1.2 meV, which is four spacings of the lower half of the modes. The modes have Bose–Einstein statistics, and the structure is frozen at every temperature. Anharmonicity, the long free paths of sound waves, any electrons' heat and a film's interfaces are left out.", "known_error": "It usually reads low, and it failed its check on films. For about 55 bulk oxide glasses at room temperature, it gave a median 0.8 of the measured value, and 0.65 to 1.1 for eight in ten. About a quarter of those were measured as diffusivities, which we multiplied by our own heat capacities. For 19 oxide and nitride films the median was 0.8 too, but that range was 0.5 to 1.6, and it predicted the changes between one laboratory's films no better than assuming none. In–Zn and In–Ga–Zn oxides read 0.45 to 0.75, and no oxide of Hf or Zr could be checked. Other temperatures are nearly unchecked, and the cold values can be much lower still, as Si₃N₄'s was at 100 K.", "at_300_k_w_per_m_k": 1.17, "along_x_y_and_z_at_300_k_w_per_m_k": [1.12, 1.15, 1.23], "by_temperature_w_per_m_k": {"100 K": 0.507, "150 K": 0.753, "200 K": 0.936, "250 K": 1.07, "300 K": 1.17, "400 K": 1.29, "500 K": 1.36, "600 K": 1.4}}, "dielectric_response": {"method": "Perturbation theory in r²SCAN+rVV10 by our DFT code, on a shifted 2×2×2 mesh, with the ions' part from the harmonic modes at Γ. One soft mode can dominate that part in a cell.", "known_error": "These weren't themselves checked against measurements. In 356 oxide cells both constants were a median 2% above those of a method in VASP, whose static constant erred by about 25% against measured oxides. That one was 1.6 to 1.8 times too high for five of nine films with much La or Zr, and only 0.4 to 0.6 of the four highest measured constants, those of Nb₂O₅, SrTa₂O₆, LaLuO₃ and a bismuth borate.", "electronic_dielectric_constant": 5.62, "static_dielectric_constant": 31.9, "mean_born_charges_e": {"O": -2.67, "Ti": 5.31, "Zr": 5.59}}, "run_times": ["r²SCAN+rVV10 relaxation, perturbation theory with a field and Allen–Feldman sums in our DFT code (99 atoms): 522 s on 16 vCPUs (AMD EPYC)."]}